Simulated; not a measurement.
{"formula": "PbAl2O4", "space_group": "Ama2", "property": "band gap under pressure", "method": {"name": "r²SCAN, from cells of slightly less and more volume with the shape and atoms relaxed, at 0 K", "program": "dft", "known_error": "In our tests of r²SCAN on nine mostly stiff crystals without moments, the gap's dE/d ln V was on average 1.0 eV from the measured one and its dE/dP 7 meV per GPa, though a soft crystal's error per GPa can be many times that."}, "notes": ["The slopes leave out spin–orbit coupling, which can change them.", "The remaining notes are on the crystal's structure and ground state.", "The gap in r²SCAN is typically 20 to 30% too narrow, by our tests.", "With spin–orbit coupling a gap in r²SCAN is usually too narrow, so it needn't be nearer the real one than the gap without."], "caution": "Some of these results are doubtful; see the notes after them.", "structure": {"cell": {"a": 8.467, "b": 9.252, "c": 5.084}, "sites": [["Pb", "4b", 0.25, 0.0299, 0], ["Al", "8c", 0.0542, 0.1718, 0.4687], ["O", "4a", 0, 0, 0.3588], ["O", "4b", 0.25, 0.1856, 0.3501], ["O", "8c", 0.0555, 0.1911, 0.8126]], "relaxed_in": "r²SCAN", "starting_structure": "a measured one from the Crystallography Open Database"}, "values": {"gap_slope_with_pressure_meV_per_GPa": null, "gap_slope_with_log_volume_eV": null, "least_direct_gap_slope_with_log_volume_eV": null, "hydrostatic_bulk_modulus_GPa": 74.3}, "ground_state": {"method": "r²SCAN", "program": "dft", "energy_above_hull_meV_per_atom": 6, "band_gap_eV": 4.48, "band_gap_with_spin_orbit_eV": 4.23, "magnetic_order": "none"}, "notes_on_the_results": {"notes": ["With 2% less and more volume (steps of 0.02 in ln V), and the shape and atoms relaxed, the pressure changes by +1.56 and −1.41 GPa, which is a bulk modulus of 74.3 GPa. Each 1% of volume changes a by 0.30%, b by 0.36% and c by 0.33%.", "The r²SCAN gap changes by −40 meV when squeezed and by +27 meV when stretched. Those make no single slope. The squeezed side alone gives a dE/d ln V of 2.02 eV and the stretched side 1.36, and neither counts as a result.", "The least direct gap changes by −40 meV when squeezed and by +27 meV when stretched. Those make no single slope. The squeezed side alone gives a dE/d ln V of 2.02 eV and the stretched side 1.36, and neither counts as a result."]}, "run_times": {"this_property": ["r²SCAN relaxation in a fixed cell, 6 runs (14 atoms, 240 k-points): from 13 s (1 step) to 26 s (5 steps) on 16 vCPUs (AMD EPYC), summing to 1.8 min.", "r²SCAN single point with band energies, 3 runs (14 atoms, 48 k-points, bands at 43 k-points): 16 to 18 s each on 4 vCPUs (AMD EPYC), summing to 51 s.", "Together these used 32 vCPU-minutes."]}}